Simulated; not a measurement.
{"formula": "ReTeS", "space_group": "F-43m", "property": "refractive index and optical absorption", "method": {"name": "r²SCAN by independent particles, moved to HSE06's gap, without excitons, local fields, phonons or spin–orbit coupling", "program": "dft", "known_error": "In our tests on 54 crystals with direct gaps over 1.2 eV, it missed the refractive index measured below the gap by 3% on average, while Abbe numbers were about a quarter too high, and absorption near the edge was often only half the measured."}, "notes": ["If p, d or f levels of Re and Te form a band edge, spin–orbit coupling mixes them, which can brighten a weak or forbidden transition, though not one that parity forbids.", "The remaining notes are on the crystal's structure and ground state.", "With spin–orbit coupling a gap in r²SCAN is usually too narrow, so it needn't be nearer the real one than the gap without."], "caution": "Some of these results are doubtful; see the notes after them.", "values": {"refractive_index_at_long_wavelengths": 3.83, "electronic_permittivity": 14.7, "refractive_index_at_589_nm": 4.42, "abbe_number": null, "onset_of_direct_absorption_at_1_per_μm_eV": 1.18, "onset_above_band_gap_eV": 0.61, "onset_of_direct_absorption_at_10_per_μm_eV": 1.65, "direct_absorption_at_589_nm_per_μm": 23, "efficiency_of_an_ideal_solar_cell_0.5_μm_thick_by_direct_absorption_percent": 10.9}, "structure": {"cell": {"a": 10.136}, "sites": [["Re", "16e", 0.0973, 0.0973, 0.0973], ["Te", "16e", 0.3723, 0.3723, 0.3723], ["S", "16e", 0.8716, 0.8716, 0.8716]], "relaxed_in": "r²SCAN", "starting_structure": "a measured one from the Crystallography Open Database"}, "ground_state": {"method": "r²SCAN", "program": "dft", "energy_above_hull_meV_per_atom": 0, "magnetic_order": "none"}, "notes_on_the_results": {"notes": ["Every transition is moved up by 0.38 eV, which makes the least direct gap 1.16 eV, as in HSE06. The band gap in HSE06 is 0.57 eV, and without phonons nothing is absorbed between the two.", "The transition across r²SCAN's least direct gap, at Γ, is weak: its Kane energy 2|p|²/m is 0.37 eV, as a mean over polarisations. Several states lie at each end, and the Kane energy is summed over those at one end. The first transition at that point whose mean Kane energy is 1 eV or more lies 1.22 eV higher.", "Up to 8 eV, the mean ε₂, smoothed, has peaks of 16 at 2.7 eV, 16 at 4.0 eV, 13 at 4.9 eV and 11 at 6.8 eV.", "Light of 589 nm lies above the direct gap, so the index there is the real part of a complex one, which we haven't tested and which can change fast with the wavelength. The index doesn't rise from 656 nm to 486, where it is 4.41 and 4.18, so it has no Abbe number.", "Sunlight (AM1.5G) offers 63.9 mA/cm² above the band gap of 0.57 eV, of which a film 500 nm thick on a mirror, with no reflection at its front, absorbs 40.7 by direct transitions. With only the radiative loss of a perfect absorber with that gap, a film's efficiency would be 10.9%. With so indirect a gap a real film also absorbs with a phonon's help, as silicon does, and could be far more efficient.", "Spin–orbit coupling, which is left out, narrows the least direct gap by 0.31 eV, and may move the onsets by as much. A solar cell's efficiency could be far from this one.", "The onsets share the error of HSE06's gap. In our tests on 27 semiconductors to which it gave under 1 eV, HSE06 missed the measured gap by 0.2 eV on average.", "The remaining notes are on the crystal's structure and ground state.", "In r²SCAN, a gap as narrow as this crystal's is often half the real one, or less."]}, "run_times": {"this_property": ["HSE06 single point (12 atoms, 4×4×4 k-mesh): 22 s on 16 vCPUs (AMD EPYC).", "HSE06 single point (12 atoms, 4×4×4 k-mesh): 40 s on 16 vCPUs (AMD EPYC).", "r²SCAN single point with independent-particle optics, 2 runs (12 atoms, 5×5×5 k-mesh): 19 s (1 k-point for the optics, 38 empty bands) and 2.4 min (70 empty bands) on 4 vCPUs (AMD EPYC).", "Together these used 28 vCPU-minutes."]}}